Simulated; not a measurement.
{"property": "how strain changes a point defect's energies", "host": "hcp Ru", "formula": "Ru", "defect": "In on a site of Ru", "symbol": "In_Ru", "method": "Plane-wave PAW DFT, in a supercell of 96 sites with 6×6×6 k-points, Methfessel–Paxton smearing of 0.2 eV and the defect's own symmetry, at 0 K and without vibrations, dispersion or spin–orbit coupling. It started on that site and was rattled and relaxed, and no other site was searched. PBEsol relaxed the atoms to 0.005 eV/Å without strain, and to 0.01 at each strain of the series. r²SCAN and RPBE each moved the atoms again, without strain. Each method has its own lattice and elastic constants, and its cutoff's middle is 390 eV in PBEsol, 450 eV in r²SCAN and 390 eV in RPBE. Each relaxed cell was searched for lower electronic states of that symmetry. A strained one starts from the unstrained structure and magnetic order, so another form may come lower under strain. Dipoles come from the stress less the perfect supercell's, averaged over the defect's own symmetry.", "known_error": "On about 4×4×4 k-points the main method (PBEsol, or RPBE in Fe, Co and Ni) missed 63 measured volumes of solutes and vacancies in elemental metals by just over 25% of their mean size on average, with every clear sign right, which narrowly fails a mark that was set beforehand. It was worst in iron and for both vacancies that were checked, whose contractions came out about twice the measured ones. No compound was checked. The series' departures from straight lines depend on the k-mesh, and are unsure.", "definitions": "Strain and stress are positive in tension. The conventional cell's a lies along x and its b in the plane of x and y, and tensors are listed as xx, yy, zz, yz, xz and xy. The elastic dipole is minus the formation energy's slope in the strain, with the atoms' chemical potentials fixed. The relaxation volume is that energy's slope in the pressure, where 1 Å³ is 6.24 meV/GPa. It's the crystal's change of volume at a fixed number of sites. An atom's listed neighbours are only its nearest, and may leave out bonds that are over about a tenth longer. Under biaxial strain the crystal is a film on the named plane with a free face, and under uniaxial stress a bar along the named direction with free sides, both by linear elasticity.", "notes": ["In this host the slopes under biaxial strain or uniaxial stress may depend on the k-mesh. In three of eight repeats on a finer k-mesh in non-cubic metals, a single defect's slope under biaxial strain or uniaxial stress moved by 12 to 17%, while its volume held."], "host_crystal": {"space_group": "P6_3/mmc", "a_b_c_Å": {"PBEsol": [2.691, 2.691, 4.247], "r²SCAN": [2.704, 2.704, 4.262], "RPBE": [2.734, 2.734, 4.312]}, "volume_per_atom_Å3": {"PBEsol": 13.32, "r²SCAN": 13.49, "RPBE": 13.96}, "bulk_modulus_GPa": {"PBEsol": 347, "r²SCAN": 338, "RPBE": 296}, "elastic_constants_in_PBEsol_GPa": {"C11": 630, "C12": 203, "C13": 189, "C33": 711, "C44": 209, "C66": 214}}, "structure_in_PBEsol": {"point_group_within_0.04_Å": "-6m2", "in_words": "One In has 12 Ru at 2.71 to 2.75 Å, and lies on a site of Ru, which in the perfect crystal has 12 neighbours at a mean 2.66 Å.", "nearest_atoms_Å": ["In 0.00 0.00 0.00", "Ru 1.38 -0.79 2.19", "Ru 1.38 -0.79 -2.19", "Ru 0.00 1.59 2.19", "Ru -1.38 -0.79 2.19", "Ru 0.00 1.59 -2.19", "Ru -1.38 -0.79 -2.19", "Ru -1.38 2.38 0.00", "Ru -2.75 0.01 0.00", "Ru 1.37 -2.38 0.00", "Ru 2.75 0.01 0.00", "Ru -1.37 -2.38 0.00", "Ru 1.38 2.38 0.00"]}, "Bader_charges_and_volumes_in_PBEsol": "In +0.53 e and 13.1 Å³", "elastic_dipole_eV": {"PBEsol": [10.5, 10.5, 15.7, 0.0, 0.0, 0.0], "r²SCAN": [10.5, 10.5, 16.2, 0.0, 0.0, 0.0], "RPBE": [10.2, 10.2, 15.2, 0.0, 0.0, 0.0]}, "relaxation_volume_Å3": {"PBEsol": 5.6, "r²SCAN": 5.8, "RPBE": 6.4}, "slopes_of_the_formation_energy": {"meV_per_%_of_biaxial_strain": {"(0 0 1)": {"PBEsol": -126, "r²SCAN": -124, "RPBE": -125}}, "meV_per_%_of_strain_under_uniaxial_stress": {"[1 0 0]": {"PBEsol": -46, "r²SCAN": -46, "RPBE": -47}}}, "agreement_of_the_methods": "Each of the defect's volumes and slopes has 3 methods. Of the 3 that aren't close to zero, they agree on every sign, and their range is a median 2% of the largest size.", "series_in_PBEsol": {"hydrostatic_pressure": {"volume_change_%": [-1.5, 0.0, 1.5], "pressure_GPa": [5.41, 0.0, -5.01], "defect": {"change_in_formation_energy_meV": [181, 0, -180], "mean_distance_from_In_to_its_12_nearest_Ru_Å": [2.713, 2.729, 2.746]}}, "biaxial_strain_on_(0 0 1)": {"strain_%": [-2.0, -1.0, 0.0, 1.0, 2.0], "stress_GPa": [-16.55, -7.79, 0.0, 6.87, 12.88], "volume_change_per_unit_strain": 1.47, "defect": {"change_in_formation_energy_meV": [257, 126, 0, -127, -259], "mean_distance_from_In_to_its_12_nearest_Ru_Å": [2.699, 2.714, 2.729, 2.745, 2.762]}}, "uniaxial_stress_along_[1 0 0]": {"strain_%": [-1.0, 0.0, 1.0], "stress_GPa": [-5.65, 0.0, 5.15], "volume_change_per_unit_strain": 0.54, "defect": {"change_in_formation_energy_meV": [44, 0, -49], "mean_distance_from_In_to_its_12_nearest_Ru_Å": [2.724, 2.729, 2.735]}}}, "run_times": ["PBEsol relaxation, in the DFT code (96 atoms): 21 s on 32 vCPUs (AMD EPYC).", "PBEsol relaxation and search for lower states of the perfect supercell, in the DFT code (96 atoms): 78 s on 32 vCPUs (AMD EPYC).", "PBEsol relaxation and search for lower states, in the DFT code (96 atoms): 330 s on 32 vCPUs (AMD EPYC).", "PBEsol relaxations and searches for lower states under strain of the perfect supercell, in the DFT code, 3 runs (96 atoms): 152 to 347 s each on 32 vCPUs (AMD EPYC).", "PBEsol relaxations and searches for lower states under strain, in the DFT code, 3 runs (96 atoms): 466 to 928 s each on 32 vCPUs (AMD EPYC).", "r²SCAN relaxation and search for lower states of the perfect supercell, in the DFT code (96 atoms): 107 s on 32 vCPUs (AMD EPYC).", "r²SCAN relaxation and search for lower states, in the DFT code (96 atoms): 500 s on 32 vCPUs (AMD EPYC).", "RPBE relaxation and search for lower states of the perfect supercell, in the DFT code (96 atoms): 71 s on 32 vCPUs (AMD EPYC).", "RPBE relaxation and search for lower states, in the DFT code (96 atoms): 252 s on 32 vCPUs (AMD EPYC)."]}